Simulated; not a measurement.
{"formula": "ScMg3In4", "space_group": "I4/mmm", "property": "orbital make-up of the electronic states", "method": {"name": "r²SCAN, with Löwdin's projections of the states", "program": "our DFT code", "known_error": "In our tests on 61 crystals, our DFT code and VASP agreed within 0.05 eV on a centre and 1 point on a share nine times in ten, but another choice of orbitals often changes a share by 10 to 60% of itself, and typically moves a centre by 0.1 eV, or by 0.3 for an early metal's d and 0.7 for a metal's p."}, "notes": ["Our DFT code projects the states on free atoms' orbitals, made orthogonal by Löwdin's method, and our own script averages over energy, so counts and shares are approximate.", "A shell's centre is the mean energy of the middle 80% of its filled states, over all its element's atoms, and its marks are the means around their 10% and 90% points. Its count includes its share of the bonds, so a formally empty shell has one too.", "Energies are from the Fermi level, and states are counted down to −17 eV. A shell may have gaps between its marks, so its centre is a mean and needn't be a level. Weight in a distant band can pull a mark far out, and the centre too.", "Densities of states are of both spins, and are converged to about 5%, except beside narrow peaks and in dips. Those at the Fermi level are averaged over about 0.1 eV, so beside a steep edge they take in its tail.", "The rest of the states lies in shells that aren't named, such as most elements' outer s, or in no orbital, as between the atoms. Most metals' empty p shells aren't projected on, so their neighbours' counts and shares take in part of that weight.", "The d shell of Sc is wide enough to take in part of the neighbours' states, so its weight in the filled states and at the Fermi level can be too high.", "These states are calculated without spin–orbit coupling, which would split In 5p."], "values": {"filled_shells": {"Sc 3d": {"electrons_per_atom": 2.0, "centre_eV": -1.67, "lower_mark_eV": -4.8, "upper_mark_eV": -0.2}, "In 5s": {"electrons_per_atom": 1.3, "centre_eV": -5.71, "lower_mark_eV": -8.5, "upper_mark_eV": -1.8}, "In 5p": {"electrons_per_atom": 2.7, "centre_eV": -2.97, "lower_mark_eV": -6.8, "upper_mark_eV": -0.7}}, "states_at_the_fermi_level_per_eV_per_atom": 0.42, "mean_states_per_eV_per_atom_in_ranges_from_the_fermi_level": {"−1.5 to 0 eV": 0.4, "−0.3 to 0 eV": 0.44, "0 to 0.3 eV": 0.39, "0 to 1.5 eV": 0.57}, "shares_at_the_fermi_level_percent": {"In 5p": 45, "Sc 3d": 28, "In 5s": 10, "the rest": 17}, "states_at_the_fermi_level_per_eV_per_atom_of_its_element": {"Sc 3d": 0.95, "In 5s": 0.081, "In 5p": 0.39}}, "structure": {"cell": {"a": 4.547, "c": 17.234}, "sites": [["Sc", "2a", 0, 0, 0], ["Mg", "2b", 0, 0, 0.5], ["Mg", "4e", 0, 0, 0.2471], ["In", "8g", 0, 0.5, 0.1245]], "relaxed_in": "r²SCAN", "starting_structure": "a calculated one from the Alexandria database"}, "ground_state": {"method": "r²SCAN", "program": "our DFT code", "energy_above_hull_meV_per_atom": 34, "magnetic_order": "none"}, "notes_on_the_results": {"notes": ["Within 1.5 eV of the Fermi level the density of states, per eV and atom and averaged over about 0.1 eV, is highest (0.81) at +1.40 eV. Within 1.5 eV of the Fermi level it is lowest (0.33) at −0.40 eV."]}, "run_times": {"this_property": ["Our DFT code, r²SCAN single point with density of states (8 atoms, 8×8×8 k-mesh, 15×15×15 k-mesh for the density of states): 23 s on 16 vCPUs (AMD EPYC)."]}}